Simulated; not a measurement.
{"formula": "Ca2Rh4Ga3Ge", "space_group": "P-4m2", "property": "electric field gradients and quadrupole couplings", "method": {"name": "r²SCAN", "program": "dft", "known_error": "In our tests on 74 crystals, 83 quadrupole couplings of various elements lay typically 10% from the measured ones, and within 25% four times in five, though small ones can be far off."}, "notes": ["The gradients are for atoms at rest. Vzz is the tensor's principal value of largest size. A coupling is the size of eQVzz/h, for the isotope's tabulated quadrupole moment Q (Stone, IAEA, INDC(NDS)-0833, 2021). A site's number counts its element's sites in the structure's order."], "caution": "Some of these results are doubtful; see the notes after them.", "structure": {"cell": {"a": 4.327, "c": 9.646}, "sites": [["Ca", "2g", 0, 0.5, 0.2372], ["Rh", "1a", 0, 0, 0], ["Rh", "1b", 0.5, 0.5, 0], ["Rh", "2g", 0, 0.5, 0.6216], ["Ga", "1c", 0.5, 0.5, 0.5], ["Ga", "2g", 0, 0.5, 0.8775], ["Ge", "1d", 0, 0, 0.5]], "relaxed_in": "r²SCAN", "starting_structure": "a calculated one from the Alexandria database"}, "values": {"sites": {"Ca": {"Vzz_1e21_V_per_m2": 0.24, "asymmetry": 0.43, "isotope": "43Ca", "quadrupole_coupling_size_MHz": 0.236, "highest_NQR_line_MHz": 0.05}, "Rh1": {"Vzz_1e21_V_per_m2": 7.69, "asymmetry": 0.0}, "Rh2": {"Vzz_1e21_V_per_m2": 7.55, "asymmetry": 0.0}, "Rh3": {"Vzz_1e21_V_per_m2": 0.66, "asymmetry": 0.56}, "Ga1": {"Vzz_1e21_V_per_m2": -0.46, "asymmetry": 0.0, "Vzz_axis": "along c", "isotope": "69Ga", "quadrupole_coupling_size_MHz": 1.89, "highest_NQR_line_MHz": 0.946}, "Ga2": {"Vzz_1e21_V_per_m2": -1.29, "asymmetry": 0.09, "Vzz_axis": "along c (towards a neighbouring Rh)", "isotope": "69Ga", "quadrupole_coupling_size_MHz": 5.34, "highest_NQR_line_MHz": 2.68}, "Ge": {"Vzz_1e21_V_per_m2": -2.67, "asymmetry": 0.0, "isotope": "73Ge", "quadrupole_coupling_size_MHz": 12.7, "highest_NQR_line_MHz": 2.11}}}, "ground_state": {"method": "r²SCAN", "program": "dft", "energy_above_hull_meV_per_atom": 51, "magnetic_order": "none"}, "notes_on_the_results": {"notes": ["At Ga1, a coarser mesh of k-points changes the gradient by 5%.", "By Löwdin's projections, Ga1's p orbital along the axis of Vzz holds 0.78 electrons, and the two across it 0.67 each on average; Ga2's p orbital along the axis of Vzz holds 0.77 electrons, and the two across it 0.75 each on average. These counts move charge from anions to cations, so they compare only between sites with like neighbours, and to about 0.03 electron. In our tests an imbalance of under 0.2 electron followed the gradient poorly.", "At Ca, Rh1, Rh2, Rh3 and Ge, a coarser mesh of k-points may change the gradient by up to a quarter, or by 0.04 × 10²¹ V/m² where it is small."]}, "run_times": {"this_property": ["r²SCAN single point with electric field gradients (10 atoms, 2,250 k-points): 29 s on 16 vCPUs (AMD EPYC).", "r²SCAN single point with electric field gradients (10 atoms, 1,024 k-points): 52 s on 4 vCPUs (AMD EPYC).", "r²SCAN single point (10 atoms, 486 k-points): 40 s on 4 vCPUs (AMD EPYC).", "Together these used 14 vCPU-minutes."]}}